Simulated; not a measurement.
{"formula": "K3TmBi2S6", "space_group": "C2/m", "property": "relaxed structure and formation energy", "method": {"name": "r²SCAN+rVV10", "program": "Our DFT code, and our DFT code for spin–orbit coupling"}, "notes": ["A learned potential took the relaxation's first steps, and DFT finished it. No distortion of lower symmetry was looked for, except any that an order of spins or orbitals brings, so the crystal may be unstable against one.", "The values with spin–orbit coupling rest on a further run, with no atom moved. All the others leave it out. In our tests on four compounds of Pb, formation energies lay 0.12 eV per atom below measured enthalpies on average without the coupling, and 0.03 below with it.", "The hull is built from a list of measured and predicted phases of these elements, in the same method. Most of those were relaxed by a learned potential and then loosely by DFT, which in a few left the potential's cell as it was.", "A label such as K1 counts that element's sites, in the structure's order.", "Our list of phases has no other structure of this formula, so none was compared.", "Tm is calculated as trivalent, with its 4f electrons held in the core, so their moment and levels are left out. Its PAW file is pslibrary's, regenerated with an added f projector that was set by agreement with VASP.", "Without spin–orbit coupling, the gap in r²SCAN+rVV10 of a compound of Pb, Bi or Po can be far wider than the real one, as it is in PbTe and Bi₂Te₃.", "With spin–orbit coupling a gap in r²SCAN+rVV10 is usually too narrow, so it needn't be nearer the real one than the gap without."], "structure": {"cell": {"a": 7.048, "b": 12.204, "c": 7.647, "beta": 107.9}, "sites": [["K", "2a", 0, 0, 0], ["K", "4g", 0, 0.3296, 0], ["Tm", "2d", 0, 0.5, 0.5], ["Bi", "4h", 0, 0.1662, 0.5], ["S", "4i", 0.2482, 0, 0.7095], ["S", "8j", 0.2303, 0.3391, 0.7084]], "relaxed_in": "r²SCAN+rVV10", "before_relaxation": {"source": "a calculated one from the Alexandria database", "space_group": "C2/m", "cell": {"a": 7.126, "b": 12.342, "c": 7.756, "beta": 107.84}, "sites": [["K", "2a", 0, 0, 0], ["K", "4g", 0, 0.3298, 0], ["Tm", "2d", 0, 0.5, 0.5], ["Bi", "4h", 0, 0.1662, 0.5], ["S", "4i", 0.2473, 0, 0.7065], ["S", "8j", 0.2293, 0.3392, 0.7058]]}}, "values": {"formation_energy_eV_per_atom": -1.37, "energy_above_hull_meV_per_atom": 0, "band_gap_eV": 2.43, "gap_is_direct": false, "least_direct_gap_eV": 2.45, "density_g_per_cm3": 4.76, "volume_Å3_per_atom": 26.08, "magnetic_order_without_4f_moments": "none", "formation_energy_with_spin_orbit_eV_per_atom": -1.309, "band_gap_with_spin_orbit_eV": 1.83, "least_direct_gap_with_spin_orbit_eV": 1.85, "dimensions_of_bonding": 3, "is_polar": false, "nearest_neighbours_Å": {"Tm–S": 2.73, "Bi–S": 2.83, "K–S": 3.14}, "neighbours": {"K1": "6 S (4 at 3.14 and 2 at 3.22 Å) [KS₆ octahedron, angles 78 to 102°]", "K2": "6 S (2 at 3.14, 2 at 3.16 and 2 at 3.20 Å) [KS₆ octahedron, angles 77 to 101°]", "Tm": "6 S at 2.73 Å [TmS₆ octahedron]", "Bi": "6 S at 2.83 Å [BiS₆ octahedron, angles 84 to 94°]", "S1": "1 Tm at 2.73 Å, 2 Bi at 2.83 Å and 3 K (2 at 3.16 and 1 at 3.22 Å)", "S2": "1 Tm at 2.73 Å, 2 Bi at 2.83 Å and 3 K (2 at 3.14 and 1 at 3.20 Å)"}, "lowest_mixture_of_other_formulas": [{"formula": "KBiS2", "space_group": "R-3m", "share_of_atoms": 0.667, "formation_energy_eV_per_atom": -0.952, "structure_is_from": "the Materials Project"}, {"formula": "KTmS2", "space_group": "R-3m", "share_of_atoms": 0.333, "formation_energy_eV_per_atom": -2.203}], "energy_above_that_mixture_meV_per_atom": -1}, "notes_on_the_results": {"notes": ["Through its 6 S, Tm shares edges with 6 Bi. Through its 6 S, Bi shares edges with 3 Tm and 3 Bi. That count leaves out K.", "The formation energy is relative to bcc K, hcp Tm (with weak ferromagnetic 5d moments in r²SCAN+rVV10; another order or stacking of that metal may lie slightly lower), rhombohedral Bi and orthorhombic S₈.", "Formation energies here have false steps from one lanthanide to the next. The energy above the hull mostly cancels these steps. These calculations overstate the lanthanides' contraction. In our r²SCAN tests against measured cells, insulators' volumes were typically 2% too large with Pr or Nd and 1 to 2% too small with Dy to Tm, against 0.5% too large with Y, La or Lu. Tm's empty 4f level may really lie below the conduction band, and narrow the gap.", "No moments survive from a start with parallel spins.", "The band gap is indirect, from the zone-boundary point k = (0.5, 0.5, −0.5) to the zone-boundary point k = (0, 0, 0.5). The least direct gap lies at the zone-boundary point k = (0, 0, 0.5). Here k is in the reciprocal axes of the conventional cell.", "The earlier builds can't add it with PAW files that hold 4f electrons in the core. The two runs' gaps are 1.83 eV with the coupling and 2.43 eV without it, and the gap that is given adds that change to the ground state's own."], "on_the_method": {"known_error": "On compounds with a large volume per atom in our tests, it missed measured formation enthalpies by 0.06 eV per atom and volumes by 1.7% on average. Its competing phases and elements may have used any of our builds. Put on one zero, their energies agreed within 0.13 meV per atom in nine of ten, but about one magnetic run in fifty ended in another state."}}, "run_times": {"relaxation_and_ground_state": ["The learned potential PET-OMat, first guess at the structure, which DFT may not use (12 atoms): 12 s on 4 vCPUs (Intel Xeon).", "Our DFT code, r²SCAN+rVV10 single point (12 atoms, 30 k-points, spin-polarised): 27 s on 4 vCPUs (Intel Xeon).", "Our DFT code, r²SCAN+rVV10 single point (12 atoms, 135 k-points): 13 s on 16 vCPUs (Intel Xeon).", "Our DFT code, r²SCAN+rVV10 relaxation (12 atoms, 30 k-points, 5 steps): 10 s on 16 vCPUs (Intel Xeon).", "Our DFT code, r²SCAN+rVV10 single point with band energies, 2 runs (12 atoms, 32 k-points): 11 s (bands at 76 k-points) and 15 s (bands at 46 k-points) on 16 vCPUs (Intel Xeon).", "Our DFT code, r²SCAN+rVV10 single point with band energies (12 atoms, 3×3×3 k-mesh, bands at 11 k-points): 35 s on 4 vCPUs (Intel Xeon).", "Our DFT code, r²SCAN+rVV10+SOC single point with band energies (12 atoms, 3×3×3 k-mesh, bands at 11 k-points, with a search for the band edges over many further k-points): 86 s on 4 vCPUs (Intel Xeon).", "Together these used 24 vCPU-minutes."]}}